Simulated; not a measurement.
{"formula": "La5Ir3Ga2", "space_group": "I2_13", "property": "optical response and colour of a metal", "method": {"name": "r²SCAN", "program": "dft", "known_error": "In our tests on 21 metals, its reflectance near 633 nm missed the measured one by 4 percentage points in the median, but by 19 to 28 in copper, TiN and AuAl₂, and in an earlier test by 38 in VN."}, "notes": ["The spectrum is that of independent particles, without local fields or spin–orbit coupling. The free electrons' damping isn't calculated, but taken as 0.1 eV. The transitions between bands are smeared by 0.1 eV, and their lifetimes, which would smooth peaks and dips, are left out.", "A reflectance is a flat surface's at normal incidence, and the colour is that of its mirror reflection in daylight. They and ε are means over polarisations. The film is free-standing and has that mean ε, and the sunlight is AM1.5G. The sphere is far smaller than the wavelength, and a value for a range is a mean over photon energy. The dip is the lowest clear local minimum from 390 to 750 nm, and its place is only rough.", "r²SCAN misplaces the f levels of La, so the transitions from or to them are unreliable.", "The lowest plasmon is taken as the first energy at which ε₁ rises through zero with an ε₂ under 2, or under 5 if that zero is sharp. The strongest peak of energy loss can lie far higher. Over 8 eV ε₁ often grazes zero, so the plasmon can be many eV wide, and another zero could have counted. Its energy hasn't been tested against measurement."], "structure": {"cell": {"a": 9.977}, "sites": [["La", "8a", 0.111, 0.111, 0.111], ["La", "12b", 0.4387, 0, 0.25], ["Ir", "12b", 0.8727, 0, 0.25], ["Ga", "8a", 0.3025, 0.3025, 0.3025]], "relaxed_in": "r²SCAN", "starting_structure": "a guess, made by putting other elements into another crystal's structure, and relaxing or resizing it with learned potentials"}, "values": {"unscreened_plasma_energy_of_free_electrons_eV": 1.82, "lowest_plasmon_eV": 12.25, "interband_onset_eV": null, "reflectance_percent": {"450 nm": 50, "550 nm": 46, "633 nm": 46, "650 nm": 47}, "permittivity_at_633_nm": {"ε1": 6.5, "ε2": 17}, "dip_in_reflectance": {"wavelength_nm": 560, "reflectance_percent": 46}, "interband_ε2": {"0.5 eV": 76, "0.75 eV": 36, "1 eV": 23, "1.25 eV": 19, "1.5 eV": 20, "2 eV": 17, "3 eV": 17, "5 eV": 11}, "colour_CIELAB": {"L*": 74, "a*": 1, "b*": -3, "C*": 3}, "sunlight_absorbed_by_an_opaque_piece_percent": 48, "daylight_through_a_10_nm_film_percent": 25, "absorption_of_a_small_sphere_in_water_um2_per_um3": {"400 to 700 nm": 12, "700 to 1350 nm": 6.3}, "mean_interband_ε2_from_800_to_2500_nm": 30}, "ground_state": {"method": "r²SCAN", "program": "dft", "energy_above_hull_meV_per_atom": 0, "magnetic_order": "none"}, "notes_on_the_results": {"notes": ["The mean ε₁ first rises through zero at 1.06 eV, but with an ε₂ of 23 that is too damped to count as a plasmon. The lowest zero that is sharp, or has little loss, is the plasmon at 12.25 eV.", "The mean ε₂ of the transitions between bands is already over 1 at 0.3 eV, the lowest energy that is looked at, so no onset is given. A clear window, in which it stays under 1 just above the plasmon, is looked for only where the plasmon lies under 5 eV.", "The absorption of a small sphere of it in water has no strong, clear peak between 0.5 and 5 eV, but rises to 50 μm² per μm³ by 5 eV. The sphere's plasmon needs ε₁ near −3.5 and a small ε₂."]}, "run_times": {"this_property": ["r²SCAN single point with independent-particle optics (20 atoms, 5×5×5 k-mesh, 422 bands, k·p interpolation between the k-points): 7.2 min on 4 vCPUs (Intel Xeon)."]}}